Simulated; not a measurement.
{"formula": "La4Bi2SbSe", "space_group": "P2/m", "property": "Bader charges", "method": {"name": "r²SCAN+rVV10, with Bader's analysis of the density", "program": "our DFT code", "known_error": "In our tests on over 100 crystals, our DFT code's and VASP's mean charges of an element differed by 0.01 e in the median, and by about 0.3 e at most, in perchlorates, where our DFT code's match a calculation with all the electrons."}, "notes": ["A Bader charge is not an oxidation state: in a salt it's usually smaller, and in an alloy it also counts how the atoms share the space.", "Our own script averages the atoms' charges, and gives any maximum of the density on a bond between two like atoms of a non-metal or metalloid to those atoms.", "Electrons between the atoms, as in an electride, count as an atom's unless the density has a maximum there.", "The values leave out spin–orbit coupling."], "values": {"mean_charges_e": {"La": 1.57, "Bi": -1.58, "Sb": -1.67, "Se": -1.44}, "mean_basin_volumes_Å3": {"La": 24.7, "Bi": 45.7, "Sb": 44.1, "Se": 36.9}}, "structure": {"cell": {"a": 7.921, "b": 4.582, "c": 7.922, "beta": 109.5}, "sites": [["La", "2m", 0.251, 0, 0.7428], ["La", "2n", 0.2555, 0.5, 0.2587], ["Bi", "1a", 0, 0, 0], ["Bi", "1e", 0.5, 0.5, 0], ["Sb", "1f", 0, 0.5, 0.5], ["Se", "1g", 0.5, 0, 0.5]], "relaxed_in": "r²SCAN+rVV10", "starting_structure": "a calculated one from the Alexandria database"}, "ground_state": {"method": "r²SCAN+rVV10", "program": "our DFT code", "energy_above_hull_meV_per_atom": 10, "magnetic_order": "none"}, "run_times": {"this_property": ["Our DFT code, r²SCAN+rVV10 single point with Bader charges (8 atoms, 336 k-points): 23 s on 16 vCPUs (AMD EPYC)."]}}